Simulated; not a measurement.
{"property": "adsorption energy", "adsorbate": "EtSH", "adsorbate_name": "ethanethiol", "adsorbate_formula": "C2H6S", "surface": "θ-TaN(0001), with a full layer of NH in the places of the next N", "series": ["Adsorption of ethyl compounds, EtX, on θ-TaN(0001), with a full layer of NH in the places of the next N, changing the head group X", "Adsorption of EtSH on NHx-ended nitrides, changing the nitride"], "definition": "The energy of the slab with one adsorbate, less those of the relaxed clean slab and the free adsorbate, so that a negative one means binding. It has no zero-point, thermal or spin–orbit term.", "method": "Plane-wave PAW DFT, with a dipole correction and Gaussian smearing of 0.2 eV, extrapolated to none. r²SCAN+rVV10 relaxed the slabs at a cutoff of 570 eV with a shifted 2×2 mesh, and their energies are single points with a shifted 3×3 mesh. rev-vdW-DF2 and vdW-DF2 each relaxed the lowest structure and its references again, with no search of its own (so a looser form may be lower in it) and with the slab scaled to its own lattice, at 510 eV (570 for vdW-DF2). The free adsorbate is in a box, at Γ with 0.01 eV of smearing, relaxed from a conformer that the learned potential OrbMol chose. The DFT code's cutoffs are the middle of a smooth edge, and its single points have its search for lower electronic states. The slab's runs have no spin.", "slab": "The slab was cut from the bulk crystal, with 7 atomic layers, and Ta outermost on both sides. The lowest 3 are held at the bulk's places. Its cell has 48 Ta, 48 N and 12 H, and one adsorbate on one side, which is 1.12 per nm².", "search": "The learned potential PET-MAD with D3 and another learned potential proposed poses from 240 starts and 48 further moves. DFT took a few steps in 10 trials, and went on to relax 4. The search was for the whole molecule, and didn't look for its reactions, whose products may lie much lower. Starts were put in contact, so a barrier may lie between the gas and a structure here.", "known_errors": "This sort of face wasn't checked against measurements. On others r²SCAN+rVV10 mostly bound small adsorbates too strongly, with mean errors of 23% for atoms, radicals and CO on bare metals, 31% for other molecules there and 41% on bare conducting compounds. Against the RPA on its own structures, on Cu, Ru, Mo and TiN, r²SCAN+rVV10 bound molecules more strongly by 0.42 eV on average (44%, in 38 cases), and atoms and radicals by 0.45 eV (12%, in 17). rev-vdW-DF2 did so by 21% and 13%. In 70 random cases, two searches that were at least as thorough as this one differed by over 0.05 eV in five (by up to 1.2 eV, or about 50%), and in a sixth only one of them found a minimum with the molecule whole. So a lower structure is missed in a few per cent or more. In 25 cases, 1.3 to 2 times the area moved the energy by 0.02 eV on average (1%), and 0.19 at most. On ten metallic faces two more held layers moved CO's and O's energies by 0.06 eV on average (2%), and by 0.13 at most.", "notes": ["θ-TaN has the structure of WC, and isn't the usual hexagonal phase, ε. Barrier films are mostly cubic or amorphous. The full, ordered layer is an idealised ending."], "adsorption_energy_eV": {"r²SCAN+rVV10": -0.43, "rev-vdW-DF2": -0.36, "vdW-DF2": -0.37}, "agreement": "The 3 functionals agree on the sign. They span 0.07 eV, or 16% of r²SCAN+rVV10's value.", "in_r²SCAN+rVV10": {"geometry": {"about": "A bond here is a distance within 0.4 Å of the sum of two covalent radii, or 0.3 Å with H.", "binding": "No atom of it is within bonding distance of the surface, and it has no ordinary hydrogen bond.", "pair_that_comes_nearest_to_a_bond_ang": {"adsorbate H to surface Ta": 3.21}, "height_of_its_lowest_S_over_the_outermost_N_ang": 3.29, "largest_move_in_the_slab_but_for_H_ang": {"Ta": 0.02}, "shortest_distance_to_its_periodic_images_ang": 6.64}, "parts_of_the_energy_eV": {"straining_the_slab": 0.03, "straining_the_adsorbate": 0.01, "joining_the_two_in_those_shapes": -0.47}, "rVV10's_term_within_the_whole_eV": -0.29, "bader_charges_e": {"net_on_the_adsorbate's_atoms": -0.02}, "dipole_of_the_free_adsorbate_debye": 1.72, "work_function_clean_and_covered_eV": [2.97, 3.3], "d_band_centre_of_the_clean_site_from_the_fermi_level_eV": {"Ta": 2.13}, "structure": {"about": "In Å, from the slab's nearest atom, with z along the outward normal.", "cell_ang": [[10.15, 0.0, 0.0], [-5.075, 8.79, 0.0], [0.0, 0.0, 32.0]], "adsorbate": ["C -1.47 -1.26 2.34", "C -2.28 0.02 2.39", "S -1.28 1.54 2.28", "H -2.12 -2.13 2.44", "H -0.94 -1.34 1.39", "H -0.73 -1.28 3.14", "H -3.03 0.05 1.59", "H -2.82 0.11 3.33", "H -0.96 1.42 0.98"], "nearest_atoms_of_the_slab": ["H 0.00 0.00 0.00", "H -2.73 1.61 -0.01", "H -0.07 3.08 0.00", "H -2.67 -1.45 0.00", "H -0.09 -2.91 0.00", "N -0.10 0.05 -1.00", "N -2.66 1.53 -1.01", "N -0.11 2.99 -1.01", "H -5.20 0.06 0.00", "N -2.65 -1.42 -1.01", "N -0.11 -2.88 -1.01", "Ta -0.96 1.51 -2.23", "H -2.64 -4.34 0.00", "N -5.19 0.05 -1.01", "H 2.43 1.52 0.00", "H -2.64 4.44 0.00", "Ta -0.96 -1.41 -2.24", "H 2.44 -1.41 0.00", "Ta -3.49 0.05 -2.24"]}}, "as_the_other_functionals_relaxed_it": {"rev-vdW-DF2": {"lattice_longer_by_percent": 0.3, "distance_from_its_H_to_Ta_ang": 3.31}, "vdW-DF2": {"lattice_longer_by_percent": 2.7, "distance_from_its_S_to_H_ang": 2.89}}, "orbital_levels_from_the_vacuum_eV": {"about": "An empty level within 1.2 eV of the vacuum is left out.", "r²SCAN+rVV10": {"free_adsorbate": {"highest_filled": -5.78}}}, "runs_below": "They are those on the slab with its adsorbate, and any that ran out of memory. The references' had like inputs, and are left out with their warnings. The first steps were stopped after six on purpose, which the DFT code can call a failure.", "run_times": ["relaxations with a learned potential, and not DFT (117 atoms): 30 s on one shared H100.", "search for poses with the learned potential PET-MAD-S 1.6.0 and D3 (117 atoms): 1,616 s on 16 vCPUs (AMD EPYC).", "r²SCAN+rVV10 first steps from several poses in the DFT code, 3 runs (117 atoms): 928 to 2,050 s each on 8 vCPUs (AMD EPYC).", "r²SCAN+rVV10 relaxation, 3 runs (117 atoms): 155 to 376 s each on 8 vCPUs (AMD EPYC, Intel Xeon).", "run in the DFT code that needed more memory, 2 runs: 1,243 to 1,282 s each on 8 vCPUs (AMD EPYC).", "r²SCAN+rVV10 single point (117 atoms): 628 s on 16 vCPUs (AMD EPYC).", "r²SCAN+rVV10 single point, 3 runs (117 atoms): 1,211 to 1,443 s each on 8 vCPUs (AMD EPYC).", "rev-vdW-DF2 relaxation (117 atoms): 808 s on 8 vCPUs (AMD EPYC).", "rev-vdW-DF2 single point (117 atoms): 263 s on 8 vCPUs (AMD EPYC).", "vdW-DF2 relaxation (117 atoms): 1,108 s on 8 vCPUs (AMD EPYC).", "vdW-DF2 single point (117 atoms): 421 s on 8 vCPUs (AMD EPYC)."]}